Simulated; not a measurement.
{"formula": "FeZrI6", "space_group": "P-31m", "property": "magnetic ordering temperature, exchange couplings and magnons", "method": {"name": "r²SCAN+U+rVV10 (U = 2.5 eV on Fe) fit to collinear orders' energies, with a classical Monte Carlo", "program": "The DFT code and UppASD 6.0.2", "known_error": "On oxides and fluorides with a U it was mostly too low, and came within a quarter of the measured ordering temperature for 7 of 9 in our first test but only 1 of 11 in a second, where it gave 0.1 to 2 times the measured one, and it was far too high for a ferromagnetic iodide."}, "notes": ["The couplings are from the energies of collinear orders, with the relaxed crystal held. 10 runs were made, in cells of up to 32 atoms. The k-meshes have 12 to 18 points.", "The Curie–Weiss temperature is much rougher than an ordering temperature, and can have the wrong sign where couplings compete.", "With the same couplings, quantum spins S would have mean-field and Curie–Weiss temperatures (S + 1)/S times as large as these classical ones.", "With a U the couplings and magnons may still be too strong. Classical spins order too low, which can hide that in the temperature.", "The values leave out spin–orbit coupling.", "The remaining notes are on the crystal's structure and ground state.", "In our tests on five chlorides and bromides, the gap in r²SCAN with a U was up to 1.5 eV too narrow.", "With spin–orbit coupling a gap in r²SCAN+U+rVV10 is usually too narrow, so it needn't be nearer the real one than the gap without.", "r²SCAN+U+rVV10 can choose the wrong magnetic order, or give one to a crystal that really has none."], "caution": "Some of these results are doubtful; see the notes after them.", "values": {"neel_temperature_K": null}, "structure": {"cell": {"a": 7.198, "c": 6.662}, "sites": [["Fe", "1a", 0, 0, 0], ["Zr", "1b", 0, 0, 0.5], ["I", "6k", 0.3215, 0, 0.2473]], "relaxed_in": "r²SCAN+U+rVV10 (U = 2.5 eV on Fe)", "starting_structure": "a calculated one from the Alexandria database"}, "ground_state": {"method": "r²SCAN+U+rVV10", "program": "dft", "energy_above_hull_meV_per_atom": 3, "magnetic_order": "antiferromagnetic"}, "notes_on_the_results": {"notes": ["The fit is too poor for any of the figures below to be given as a value. Such a misfit comes from couplings of more than two spins, from orbitals that are filled differently in different orders, or from longer couplings than could be fitted.", "They are fitted to E = −Σ J e·e over pairs of unit vectors, so a positive J favours parallel spins. There are 2 couplings, out to 7.2 Å, which take in those of longer bonds. Of the couplings, 1 is too small to tell from none, and taken as none. The fit misses the energies by 0.76 meV per spin, where those energies span 6.8 meV per spin. The spins are Fe 4.0 μB, by the orders' net moments.", "The chief couplings in meV, each with the first atom's number of such neighbours and how their spins lie: Fe–Fe −2.79 (2 at 6.66 Å, opposed).", "All of one atom's couplings add up to: Fe +5.58 meV. In such a sum each counts as positive where it favours this order. In the model, parallel spins lie 5.6 meV per spin above this order, with the structure held.", "In the model this order is stable against every small turn, so no spiral, canting or other order lies lower.", "In a classical Monte Carlo (UppASD) it orders at 0.70 K, against 22 K in mean field. Its couplings of over a twentieth of the strongest join the spins only into chains. The Monte Carlo's figure then rests on what little holds the order together, and on the shape of the sample that was simulated, so it isn't given as a value. Whether and where the real crystal orders would also depend on quantum fluctuations and on the anisotropy, which is left out. The Curie–Weiss temperature is −22 K for these classical spins.", "Magnons, by UppASD's linear spin-wave theory without anisotropy: their band is 2.8 meV wide, and long waves travel at 2.8 km/s in the fastest direction. The long waves' speed in the slowest direction couldn't be settled.", "The remaining notes are on the crystal's structure and ground state.", "The crystal's relaxation began in space group C2/m with 8 atoms in the primitive cell, and ended within 0.03 Å of the higher symmetry of space group P-31m."]}, "run_times": {"this_property": ["r²SCAN+U+rVV10 single point, 2 runs (16 atoms, 16 k-points, spin-polarised): 75 to 77 s each on 4 vCPUs (Intel Xeon).", "r²SCAN+U+rVV10 single point, 8 runs (spin-polarised): from 20 s (16 atoms, 16 k-points) to 57 s (32 atoms, 12 k-points) on 16 vCPUs, summing to 4.2 min.", "UppASD, classical Heisenberg Monte Carlo temperature scan with the model's ground state and spin waves (2 spins and 2 couplings per cell, supercells of some thousands of spins): 23 s on 16 vCPUs (AMD EPYC).", "Together these used 84 vCPU-minutes."]}}